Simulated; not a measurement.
{"formula": "NaBrO2", "space_group": "P2_1/c", "property": "band gap under pressure", "method": {"name": "r²SCAN, from cells of slightly less and more volume with the shape and atoms relaxed, at 0 K", "program": "dft", "known_error": "In our tests of r²SCAN on nine mostly stiff crystals without moments, the gap's dE/d ln V was on average 1.0 eV from the measured one and its dE/dP 7 meV per GPa, though a soft crystal's error per GPa can be many times that."}, "notes": ["The remaining notes are on the crystal's structure and ground state.", "The gap in r²SCAN is typically 20 to 30% too narrow, by our tests."], "caution": "Some of these results are doubtful; see the notes after them.", "values": {"gap_slope_with_pressure_meV_per_GPa": -62.5, "gap_slope_with_log_volume_eV": 1.23, "least_direct_gap_slope_with_log_volume_eV": 0.45, "hydrostatic_bulk_modulus_GPa": 19.6}, "structure": {"cell": {"a": 4.334, "b": 11.197, "c": 6.324, "beta": 118.03}, "sites": [["Na", "4e", 0.1144, 0.1543, 0.1085], ["Br", "4e", 0.3721, 0.08, 0.701], ["O", "4e", 0.216, 0.5441, 0.7623], ["O", "4e", 0.4566, 0.1954, 0.9062]], "relaxed_in": "r²SCAN", "starting_structure": "a calculated one from the Materials Project"}, "ground_state": {"method": "r²SCAN", "program": "dft", "energy_above_hull_meV_per_atom": 331, "band_gap_eV": 2.46, "magnetic_order": "none"}, "notes_on_the_results": {"notes": ["With 2% less and more volume (steps of 0.02 in ln V), and the shape and atoms relaxed, the pressure changes by +0.42 and −0.37 GPa, which is a bulk modulus of 19.6 GPa. Each 1% of volume changes a by 0.23%, b by 0.16% and c by 0.50%, and the angles too.", "The r²SCAN gap changes by −25 meV when squeezed and by +24 meV when stretched, so dE/d ln V is 1.23 eV and dE/dP is −62.5 meV per GPa.", "The least direct gap changes by −8 meV when squeezed and by +10 meV when stretched, so its dE/d ln V is 0.45 eV and its dE/dP is −23.1 meV per GPa.", "A slope of under 1 eV in the volume is within the method's error, so even its sign is unsure.", "The remaining notes are on the crystal's structure and ground state.", "Learned potentials relaxed some other structures of this formula and put them higher, and DFT didn't calculate them, so one may still be lower."]}, "run_times": {"this_property": ["r²SCAN relaxation in a fixed cell, 7 runs (16 atoms, 140 k-points): from 10 s (2 steps) to 23 s (5 steps) on 16 vCPUs, summing to 2.1 min.", "r²SCAN single point with band energies, 3 runs (16 atoms, bands at 49 k-points): from 4 s to 10 s (both of those: 30 k-points) on 16 vCPUs, summing to 20 s.", "Together these used 39 vCPU-minutes."]}}